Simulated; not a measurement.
{"molecule": "TiPh(OMe)3", "what": "How trimethoxo(phenyl)titanium ionises, takes up an electron and breaks into ions, in the gas", "formula": "C9H14O3Ti", "ligands": {"Ph": "phenyl", "OMe": "methoxo"}, "about": "Each species is calculated as one molecule in vacuum, in its lowest form found. Molecules are chosen to fill series, and some have never been made.", "series": ["The ions of MPh(OMe)3, in the gas", "The ions of Ti(OMe)3X, in the gas", "Ions by the loss of Ph from MPh(OMe)3, in the gas", "Ions by the loss of X from Ti(OMe)3X, in the gas", "Ions by the loss of OMe from MPh(OMe)3, in the gas", "Ions by the loss of OMe from Ti(OMe)3X, in the gas"], "method": {"program": "PySCF 2.15.1, with density fitting. Our own code converges most of its orbitals, by direct minimisation, moves the atoms, and does some of its sums in a faster order.", "structures": "Relaxed in ωB97X-D3(BJ) and def2-TZVP (def2-SVP on C and H past 12 atoms), with core potentials beyond Kr, and with diffuse s and p functions for an anion. Differences of its forces gave the harmonic vibrations. Hirshfeld's charges and spins rest on spherical, spin-restricted Hartree–Fock atoms in their ground configurations, with fractional fillings.", "search": "A neutral's shapes, conformers and spins were searched with the learned potential OrbMol-v2, and then with DFT. Each ion was relaxed in its likely spins, first in def2-SVP, from the neutral's structure, from forms that the potential proposed and, with up to 8 atoms, from stretched and bent ones. It's the lowest form that any start reached, even if its bonds changed. Other isomers weren't searched for, and may lie lower. For TiPh(OMe)2⁺, a low form with other bonds that the search had passed over was then tried in ωB97M-V. Whatever its spin, such a further form is given only if, with the shared terms, it's over 0.05 eV below the first in ωB97M-V, and below it in another functional too.", "energies": "Differences of single points on those structures, with all electrons and scalar relativity (X2C), in x2c-TZVPPall with diffuse s, p and d functions (on H, x2c-TZVPall with a diffuse s). Each electronic state is the lowest found in ωB97X-D3(BJ), and the other methods start from it. Open shells are unrestricted, and so is a singlet where that was found to lower it. The main method is ωB97M-V, whose VV10 term is added after convergence, and B2GP-PLYP is a double hybrid. Each species has the spin that is lowest in ωB97M-V, unless all three other functionals put another lower. PBE0, and r²SCAN more so, tend to spread a hole or an extra electron too widely, which makes such ions too stable. An anion counts only if it holds its electron, in ωB97M-V and at its own structure, since the energy of one that doesn't depends on the basis.", "shared_terms": "Every method's value includes the same spin–orbit shift, from two-component X2C with Boettger's screening, in a split-valence basis, with 30% exact and 70% non-collinear Slater exchange, whose spin part is scaled where a transition metal's spin would otherwise change. In tests that scaling itself lowered a state by up to 0.14 eV (2% of an ionisation energy), and which states had it isn't recorded. The shift can also miss much of a degenerate level's lowering, which matters most in small radicals of heavy metals. Adiabatic values and thresholds are for 0 K, with the same unscaled zero-point energies. Vertical ones have none. An affinity is positive where the anion lies below the neutral.", "neutrals_whose_search_was_refined_in_PBE0-D3(BJ)_in_dft": ["TiPh(OMe)3", "Ti(OMe)3", "Ph", "OCH3"]}, "checks_against_measurements": ["On 24 measured vertical ionisation energies of transition metals' compounds (d⁰ and d¹⁰ halides and oxides, metallocenes and two carbonyls), ωB97M-V is off by a mean of 0.22 eV (2.3%), which passes the limit of 5% that was set beforehand, as do its trends. It had no case like this one, so this counts as unchecked.", "On 23 measured adiabatic ionisation energies of transition metals' compounds (small oxides, carbonyls, Cp compounds and three monofluorides), ωB97M-V is off by a mean of 0.22 eV (2.9%), which passes the limit of 5% that was set beforehand, as do its trends. It had no case like this one, so this counts as unchecked.", "On 36 measured adiabatic electron affinities of transition metals' compounds (mostly oxides and carbonyls, with only two halides), ωB97M-V is off by a mean of 0.20 eV (9.8%), which passes the limit of 12% that was set beforehand, as do its trends. It had no case like this one, so this counts as unchecked.", "On 14 measured vertical detachment energies (two thirds of them of metal halides' closed-shell anions), ωB97M-V is off by a mean of 0.13 eV (2.7%), but that is too few to judge. It gave no value for 1 more. Its mean signed error is -2.0%, and its largest is 0.22 eV. Its differences between related molecules are 17% off, and 5 of the 5 that are clearly not zero have the right sign. The other methods' mean errors are PBE0-D3(BJ) 11.1% on 14, r²SCAN-D4 15.0% on 14, B2GP-PLYP-D3(BJ) 5.4% on 14, CCSD(T) 1.2% on 14.", "On 16 measured thresholds of dissociative ionisation (of halomethanes, three hydrides and three carbonyls), ωB97M-V is off by a mean of 0.25 eV (2.1%), which passes the limit of 3% that was set beforehand, as do its trends. It had no case like this one, so this counts as unchecked.", "Vertical affinities and the other thresholds have no check of their own."], "check_of_the_search": "120 of these molecules, of up to 25 atoms, were drawn at random and calculated again from other starts, with twice the search. Of 63 main-group ones, 59 kept their ionisation energies and adiabatic affinity within 0.05 eV (about 0.5% of an ionisation energy), and in 1 a value changed by over 0.2 eV or only one search found the ion. Of 57 with a transition metal, 54 kept their ionisation energies and adiabatic affinity within 0.05 eV (about 0.5% of an ionisation energy), and in none a value changed by over 0.2 eV or only one search found the ion.", "check_in_a_second_code": "Psi4 1.11 repeated ωB97M-V's single points for 56 small molecules drawn at random, from its own first guess and with no search for the electronic state. Of 99 adiabatic ionisation energies and affinities, 88 agree within 0.02 eV (about 0.2% of an ionisation energy, or 1% of an affinity), and 9 differ by over 0.1 eV. In 8 of those Psi4's total energies are the higher, as they would be if it stopped in a higher state. The median difference is 0.3 meV. ", "doubts": ["For 53 smaller compounds of Ti(IV), ωB97M-V's adiabatic affinities were a median 0.24 eV (14%) above CCSD(T)'s, its covalent bond energies 0.31 eV (8%) below, and its thresholds of attachment 0.37 eV (15%) below. The double hybrid's medians were within about 0.1 eV."], "ionisation": {"vertical_ionisation_energy": {"eV": {"ωB97M-V": 8.52, "PBE0-D3(BJ)": 8.4, "r²SCAN-D4": 8.22, "B2GP-PLYP-D3(BJ)": 8.53}, "agreement": "They agree on its sign, and span 0.31 eV (4% of ωB97M-V's).", "of_which_eV": {"spin–orbit": 0.0}}, "adiabatic_ionisation_energy": {"eV": {"ωB97M-V": 7.94, "PBE0-D3(BJ)": 7.77, "r²SCAN-D4": 7.6, "B2GP-PLYP-D3(BJ)": 7.75}, "agreement": "They agree on its sign, and span 0.34 eV (4% of ωB97M-V's).", "of_which_eV": {"zero-point": 0.0, "spin–orbit": 0.0}}, "the_ion's_relaxation_from_the_neutral's_structure_in_ωB97M-V_eV": -0.57, "the_orbital_that_is_emptied_in_ωB97M-V": {"percent_on": {"C 2p": 94}, "rms_radius_Å": 1.9, "without_that_electron_it_is_a": "doublet"}}, "attachment": {"adiabatic_electron_affinity": {"eV": {"ωB97M-V": 0.79, "PBE0-D3(BJ)": 0.65, "r²SCAN-D4": 0.48, "B2GP-PLYP-D3(BJ)": 0.42}, "agreement": "They agree on its sign, and span 0.37 eV (47% of ωB97M-V's).", "of_which_eV": {"zero-point": 0.12, "spin–orbit": 0.0}}, "anion's_vertical_detachment_energy": {"eV": {"ωB97M-V": 1.48, "PBE0-D3(BJ)": 1.32, "r²SCAN-D4": 1.05, "B2GP-PLYP-D3(BJ)": 1.09}, "agreement": "They agree on its sign, and span 0.43 eV (29% of ωB97M-V's).", "of_which_eV": {"spin–orbit": 0.0}}, "the_extra_electron's_orbital_in_the_relaxed_anion_in_ωB97M-V": {"percent_on": {"Ti 3d": 80, "C 2p": 7, "O 2p": 5, "beyond the free atoms' filled and partly filled shells": 7}, "rms_radius_Å": 1.4, "without_that_electron_it_is_a": "singlet"}, "notes": ["At the neutral's structure, TiPh(OMe)3⁻ isn't bound in these calculations, so no vertical affinity is given."]}, "breaking": {"a_threshold_is": "The least energy that an electron has to bring, for two parts at rest in their lowest forms. An ion can appear later than that, since no barrier or rate of breaking is calculated, and attachment happens only at the molecule's resonances, which aren't calculated either. A negative threshold means that the step gives out energy. To break a bond into neutrals or an ion pair, an electron usually has to excite the molecule first, which can take several eV more than the energy given. Only the breaks that are listed were calculated, and another, such as one within a ligand or the loss of H2 or HX, may need less.", "breaks": [{"parts": [{"species": "Ti(OMe)3", "name": "trimethoxotitanium", "spins": {"Ti(OMe)3": "doublet", "Ti(OMe)3⁺": "singlet", "Ti(OMe)3⁻": "singlet"}, "in_ωB97M-V_eV": {"adiabatic ionisation energy": 6.77, "adiabatic electron affinity": 0.06}}, {"species": "Ph", "name": "phenyl radical", "spins": {"Ph": "doublet", "Ph⁺": "singlet", "Ph⁻": "singlet"}, "in_ωB97M-V_eV": {"adiabatic ionisation energy": 8.08, "adiabatic electron affinity": 1.12}}], "thresholds": [{"bond dissociation energy at 0 K": "TiPh(OMe)3 → Ti(OMe)3 + Ph", "eV": {"ωB97M-V": 2.77, "PBE0-D3(BJ)": 2.77, "r²SCAN-D4": 2.85, "B2GP-PLYP-D3(BJ)": 3.06}, "agreement": "They agree on its sign, and span 0.29 eV (10% of ωB97M-V's).", "of_which_eV": {"zero-point": -0.11, "spin–orbit": 0.0}}, {"dissociative ionisation": "e⁻ + TiPh(OMe)3 → Ti(OMe)3⁺ + Ph + 2 e⁻", "eV": {"ωB97M-V": 9.54, "PBE0-D3(BJ)": 9.4, "r²SCAN-D4": 9.26, "B2GP-PLYP-D3(BJ)": 9.48}, "agreement": "They agree on its sign, and span 0.28 eV (3% of ωB97M-V's).", "of_which_eV": {"zero-point": -0.06, "spin–orbit": 0.0}, "dissociation_energy_of_TiPh(OMe)3⁺_into_these_in_ωB97M-V_eV": 1.6}, {"dissociative ionisation": "e⁻ + TiPh(OMe)3 → Ti(OMe)3 + Ph⁺ + 2 e⁻", "eV": {"ωB97M-V": 10.85, "PBE0-D3(BJ)": 11.02, "r²SCAN-D4": 11.09, "B2GP-PLYP-D3(BJ)": 11.22}, "agreement": "They agree on its sign, and span 0.37 eV (3% of ωB97M-V's).", "of_which_eV": {"zero-point": -0.16, "spin–orbit": 0.0}, "dissociation_energy_of_TiPh(OMe)3⁺_into_these_in_ωB97M-V_eV": 2.91}, {"dissociative attachment": "e⁻ + TiPh(OMe)3 → Ti(OMe)3⁻ + Ph", "eV": {"ωB97M-V": 2.71, "PBE0-D3(BJ)": 2.86, "r²SCAN-D4": 2.9, "B2GP-PLYP-D3(BJ)": 3.09}, "agreement": "They agree on its sign, and span 0.38 eV (14% of ωB97M-V's).", "of_which_eV": {"zero-point": -0.18, "spin–orbit": 0.0}, "dissociation_energy_of_TiPh(OMe)3⁻_into_these_in_ωB97M-V_eV": 3.5}, {"dissociative attachment": "e⁻ + TiPh(OMe)3 → Ti(OMe)3 + Ph⁻", "eV": {"ωB97M-V": 1.65, "PBE0-D3(BJ)": 1.85, "r²SCAN-D4": 2.0, "B2GP-PLYP-D3(BJ)": 1.99}, "agreement": "They agree on its sign, and span 0.35 eV (21% of ωB97M-V's).", "of_which_eV": {"zero-point": -0.17, "spin–orbit": 0.0}, "dissociation_energy_of_TiPh(OMe)3⁻_into_these_in_ωB97M-V_eV": 2.44}, {"ion pair": "e⁻ + TiPh(OMe)3 → Ti(OMe)3⁺ + Ph⁻ + e⁻", "eV": {"ωB97M-V": 8.42, "PBE0-D3(BJ)": 8.49, "r²SCAN-D4": 8.4, "B2GP-PLYP-D3(BJ)": 8.42}, "agreement": "They agree on its sign, and span 0.09 eV (1% of ωB97M-V's).", "of_which_eV": {"zero-point": -0.12, "spin–orbit": 0.0}}]}, {"parts": [{"species": "TiPh(OMe)2", "name": "dimethoxo(phenyl)titanium", "spins": {"TiPh(OMe)2": "doublet", "TiPh(OMe)2⁺": "singlet", "TiPh(OMe)2⁻": "triplet"}, "in_ωB97M-V_eV": {"adiabatic ionisation energy, to TiPh(OMe)2⁺ (rearranged)": 6.46, "adiabatic electron affinity": 0.55}, "notes": ["TiPh(OMe)2⁺ has 1 new Ti–C contact at a bonding distance (2.34 Å) and 1 new Ti–H contact at a bonding distance (2.15 Å).", "In ωB97M-V a singlet form of TiPh(OMe)2⁺ with the neutral's bonds lies 0.16 eV higher at 0 K, and gives an ionisation energy of 6.62 eV."]}, {"species": "OCH3", "name": "methoxy radical", "spins": {"OCH3": "doublet", "OCH3⁺": "singlet", "OCH3⁻": "singlet"}, "in_ωB97M-V_eV": {"adiabatic ionisation energy, to OCH3⁺ (rearranged)": 7.17, "adiabatic electron affinity": 1.46}, "notes": ["OCH3⁺ has 1 stretched or broken C–H bond (1.89 Å) and 1 new O–H contact at a bonding distance (0.98 Å).", "In the search's def2-SVP, the lowest form with the neutral's bonds is a triplet 3.5 eV higher, which may not be a minimum."]}], "thresholds": [{"bond dissociation energy at 0 K": "TiPh(OMe)3 → TiPh(OMe)2 + OCH3", "eV": {"ωB97M-V": 4.12, "PBE0-D3(BJ)": 4.12, "r²SCAN-D4": 4.35, "B2GP-PLYP-D3(BJ)": 4.44}, "agreement": "They agree on its sign, and span 0.32 eV (8% of ωB97M-V's).", "of_which_eV": {"zero-point": -0.16, "spin–orbit": 0.0}}, {"dissociative ionisation": "e⁻ + TiPh(OMe)3 → TiPh(OMe)2⁺ (rearranged) + OCH3 + 2 e⁻", "eV": {"ωB97M-V": 10.58, "PBE0-D3(BJ)": 10.42, "r²SCAN-D4": 10.39, "B2GP-PLYP-D3(BJ)": 10.59}, "agreement": "They agree on its sign, and span 0.20 eV (2% of ωB97M-V's).", "of_which_eV": {"zero-point": -0.13, "spin–orbit": 0.0}, "dissociation_energy_of_TiPh(OMe)3⁺_into_these_in_ωB97M-V_eV": 2.64}, {"dissociative ionisation": "e⁻ + TiPh(OMe)3 → TiPh(OMe)2 + OCH3⁺ (rearranged) + 2 e⁻", "eV": {"ωB97M-V": 11.29, "PBE0-D3(BJ)": 11.48, "r²SCAN-D4": 11.79, "B2GP-PLYP-D3(BJ)": 11.62}, "agreement": "They agree on its sign, and span 0.50 eV (4% of ωB97M-V's).", "of_which_eV": {"zero-point": -0.05, "spin–orbit": 0.0}, "dissociation_energy_of_TiPh(OMe)3⁺_into_these_in_ωB97M-V_eV": 3.35}, {"dissociative attachment": "e⁻ + TiPh(OMe)3 → TiPh(OMe)2⁻ + OCH3", "eV": {"ωB97M-V": 3.57, "PBE0-D3(BJ)": 3.54, "r²SCAN-D4": 3.78, "B2GP-PLYP-D3(BJ)": 4.05}, "agreement": "They agree on its sign, and span 0.51 eV (14% of ωB97M-V's).", "of_which_eV": {"zero-point": -0.27, "spin–orbit": 0.0}, "dissociation_energy_of_TiPh(OMe)3⁻_into_these_in_ωB97M-V_eV": 4.36}, {"dissociative attachment": "e⁻ + TiPh(OMe)3 → TiPh(OMe)2 + OCH3⁻", "eV": {"ωB97M-V": 2.65, "PBE0-D3(BJ)": 2.74, "r²SCAN-D4": 2.96, "B2GP-PLYP-D3(BJ)": 2.95}, "agreement": "They agree on its sign, and span 0.31 eV (12% of ωB97M-V's).", "of_which_eV": {"zero-point": -0.19, "spin–orbit": 0.0}, "dissociation_energy_of_TiPh(OMe)3⁻_into_these_in_ωB97M-V_eV": 3.45}, {"ion pair": "e⁻ + TiPh(OMe)3 → TiPh(OMe)2⁺ (rearranged) + OCH3⁻ + e⁻", "eV": {"ωB97M-V": 9.12, "PBE0-D3(BJ)": 9.05, "r²SCAN-D4": 9.0, "B2GP-PLYP-D3(BJ)": 9.09}, "agreement": "They agree on its sign, and span 0.12 eV (1% of ωB97M-V's).", "of_which_eV": {"zero-point": -0.16, "spin–orbit": 0.0}}]}], "notes": ["In ωB97M-V the lowest dissociative ionisation here is e⁻ + TiPh(OMe)3 → Ti(OMe)3⁺ + Ph + 2 e⁻, at 9.54 eV. It's the lowest in the other methods too.", "In ωB97M-V the lowest dissociative attachment here is e⁻ + TiPh(OMe)3 → Ti(OMe)3 + Ph⁻, at 1.65 eV. It's the lowest in the other methods too."]}, "structures": [{"species": "TiPh(OMe)3", "spin": "singlet", "in_ωB97X-D3(BJ)": {"parts": [{"part": "Ti", "count": 1, "Hirshfeld_charge_e": 0.61}, {"part": "Ph", "count": 1, "distances_Å": {"Ti–C": 2.079}, "Hirshfeld_charge_e": -0.17}, {"part": "OMe", "count": 3, "distances_Å": {"Ti–O": 1.782}, "Hirshfeld_charge_e": -0.15}], "angles_degrees": {"C–Ti–O": [105, 106], "O–Ti–O": [112, 113, 114]}, "zero_point_energy_eV": 5.898, "atoms_Å": "Ti 0.000 0.000 0.000; C 0.891 0.233 -2.932; C 1.513 0.831 -4.033; C 2.161 2.058 -3.887; C 2.189 2.685 -2.638; C 1.566 2.081 -1.543; C 0.906 0.847 -1.668; H 0.386 -0.730 -3.063; H 1.490 0.338 -5.010; H 2.648 2.528 -4.747; H 2.698 3.647 -2.520; H 1.601 2.589 -0.571; C 2.213 -1.276 1.674; O 1.322 -0.328 1.148; H 1.932 -2.298 1.366; H 3.236 -1.070 1.317; H 2.210 -1.227 2.776; C -2.057 -2.046 -0.904; O -0.813 -1.473 -0.595; H -2.120 -2.245 -1.988; H -2.179 -3.001 -0.366; H -2.886 -1.372 -0.623; C -1.336 2.248 1.560; O -1.135 1.227 0.618; H -2.337 2.154 2.013; H -1.267 3.233 1.067; H -0.580 2.202 2.364"}}, {"species": "TiPh(OMe)3⁺", "spin": "doublet", "⟨S²⟩_in_ωB97M-V": 0.75, "starts_relaxed": {"by the learned potential": 36, "by DFT": 2}, "in_ωB97X-D3(BJ)": {"parts": [{"part": "Ti", "count": 1, "Hirshfeld_charge_e": 0.66, "Hirshfeld_spin": 0.06}, {"part": "Ph", "count": 1, "distances_Å": {"Ti–C": 2.29}, "Hirshfeld_charge_e": 0.49, "Hirshfeld_spin": 0.91}, {"part": "OMe", "count": 3, "distances_Å": {"Ti–O": 1.745}, "Hirshfeld_charge_e": -0.06, "Hirshfeld_spin": 0.02}], "angles_degrees": {"C–Ti–O": [105, 106], "O–Ti–O": [113]}, "zero_point_energy_eV": 5.895, "atoms_Å": "Ti 0.000 0.000 0.000; C 1.240 0.060 -2.590; C 2.629 0.251 -2.598; C 3.180 1.418 -2.056; C 2.374 2.418 -1.500; C 0.980 2.266 -1.480; C 0.494 1.058 -1.970; H 0.780 -0.835 -3.019; H 3.274 -0.509 -3.047; H 4.263 1.562 -2.087; H 2.822 3.330 -1.098; H 0.323 3.041 -1.076; C 2.595 -1.132 1.216; O 1.536 -0.303 0.771; H 2.762 -0.960 2.290; H 2.349 -2.191 1.043; H 3.509 -0.870 0.661; C -1.948 -2.326 -0.518; O -0.823 -1.461 -0.479; H -2.828 -1.821 -0.090; H -2.152 -2.598 -1.564; H -1.723 -3.236 0.058; C -1.390 1.910 1.995; O -1.015 1.099 0.893; H -2.237 1.442 2.517; H -1.697 2.899 1.622; H -0.542 2.022 2.688"}}, {"species": "TiPh(OMe)3⁻", "spin": "doublet", "⟨S²⟩_in_ωB97M-V": 0.75, "starts_relaxed": {"by the learned potential": 36, "by DFT": 3}, "in_ωB97X-D3(BJ)": {"parts": [{"part": "Ti", "count": 1, "Hirshfeld_charge_e": 0.48, "Hirshfeld_spin": 0.86}, {"part": "Ph", "count": 1, "distances_Å": {"Ti–C": 2.166}, "Hirshfeld_charge_e": -0.46, "Hirshfeld_spin": 0.07}, {"part": "OMe", "count": 2, "distances_Å": {"Ti–O": 1.889}, "Hirshfeld_charge_e": -0.33, "Hirshfeld_spin": 0.01}, {"part": "OMe", "count": 1, "distances_Å": {"Ti–O": 1.915}, "Hirshfeld_charge_e": -0.37, "Hirshfeld_spin": 0.04}], "angles_degrees": {"C–Ti–O": [103, 106, 107], "O–Ti–O": [107, 110, 122]}, "zero_point_energy_eV": 5.782, "atoms_Å": "Ti 0.000 0.000 0.000; C -0.068 1.115 -2.937; C 0.397 1.495 -4.201; C 1.756 1.379 -4.514; C 2.630 0.881 -3.542; C 2.145 0.510 -2.282; C 0.781 0.607 -1.927; H -1.143 1.215 -2.736; H -0.304 1.883 -4.950; H 2.128 1.672 -5.502; H 3.699 0.784 -3.769; H 2.863 0.132 -1.542; C 2.306 -1.634 0.911; O 1.494 -0.512 1.037; H 1.833 -2.435 0.304; H 3.276 -1.388 0.429; H 2.540 -2.073 1.904; C -1.317 -2.168 -1.636; O -1.057 -1.539 -0.425; H -0.646 -1.826 -2.452; H -1.197 -3.271 -1.553; H -2.360 -1.987 -1.979; C -2.377 1.776 -0.024; O -1.196 1.350 0.571; H -2.873 0.969 -0.605; H -2.209 2.626 -0.719; H -3.108 2.119 0.739"}}], "run_times": ["ωB97X-D3(BJ) relaxations of a neutral species, with its vibrations, and its single points in four functionals and with spin–orbit coupling, and its ions at that structure, its Hartree–Fock orbitals and its dipole in small fields, in PySCF, 2 runs (22 to 27 atoms): 2,104 to 2,519 s each on 16 vCPUs (Intel Xeon).", "search over the ions' shapes, conformers and spins, with the learned potential OrbMol-v2, 5 runs (5 to 27 atoms): 34 to 233 s each on 4 vCPUs (AMD EPYC).", "ωB97X-D3(BJ) relaxations of a cation, with its vibrations, and its single points in four functionals and with spin–orbit coupling, in PySCF, 2 runs (22 to 27 atoms): 1,217 to 2,971 s each on 16 vCPUs (AMD EPYC).", "ωB97X-D3(BJ) relaxations of an anion, with its vibrations, and its single points in four functionals and with spin–orbit coupling, in PySCF, 2 runs (22 to 27 atoms): 1,793 to 4,767 s each on 16 vCPUs (AMD EPYC, Intel Xeon).", "ωB97X-D3(BJ) relaxations of a neutral species, with its vibrations, and its single points in four functionals and with spin–orbit coupling, and its ions at that structure, its Hartree–Fock orbitals and its dipole in small fields, in PySCF (16 atoms): 1,446 s on 8 vCPUs (AMD EPYC).", "ωB97X-D3(BJ) relaxations of a cation, with its vibrations, and its single points in four functionals and with spin–orbit coupling, in PySCF, 2 runs (16 to 22 atoms): 727 to 780 s each on 8 vCPUs (AMD EPYC, Intel Xeon).", "ωB97X-D3(BJ) relaxations of an anion, with its vibrations, and its single points in four functionals and with spin–orbit coupling, in PySCF (16 atoms): 1,359 s on 8 vCPUs (AMD EPYC).", "ωB97X-D3(BJ) relaxations of a neutral species, with its vibrations, and its single points in four functionals and with spin–orbit coupling, and its ions at that structure, its Hartree–Fock orbitals and its dipole in small fields, in PySCF, 2 runs (5 to 11 atoms): 64 to 1,164 s each on 4 vCPUs (AMD EPYC).", "ωB97X-D3(BJ) relaxations of a cation, with its vibrations, and its single points in four functionals and with spin–orbit coupling, in PySCF, 2 runs (5 to 11 atoms): 71 to 620 s each on 4 vCPUs (AMD EPYC).", "ωB97X-D3(BJ) relaxations of an anion, with its vibrations, and its single points in four functionals and with spin–orbit coupling, in PySCF, 2 runs (5 to 11 atoms): 70 to 691 s each on 4 vCPUs (AMD EPYC, Intel Xeon).", "search over shapes, conformers and spins, with the learned potential OrbMol-v2 (22 atoms): 59 s on 4 vCPUs (AMD EPYC)."]}